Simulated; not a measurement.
{"formula": "Ca2CeO4", "space_group": "Pbam", "property": "refractive index and optical absorption", "method": {"name": "r²SCAN by independent particles, moved to HSE06's gap, without excitons, local fields, phonons or spin–orbit coupling", "program": "dft", "known_error": "In our tests on 54 crystals with direct gaps over 1.2 eV, it missed the refractive index measured below the gap by 3% on average, while Abbe numbers were about a quarter too high, and absorption near the edge was often only half the measured."}, "notes": ["r²SCAN misplaces the f levels of Ce, so the transitions from or to them are unreliable.", "The onsets share the error of HSE06's gap. In our three tests on gaps that end in an empty f level, HSE06 without spin–orbit coupling lay 0 to 1.1 eV above the measured optical gap.", "The remaining notes are on the crystal's structure and ground state.", "The gap in r²SCAN is typically 20 to 30% too narrow, by our tests."], "caution": "Some of these results are doubtful; see the notes after them.", "values": {"refractive_index_at_long_wavelengths": 1.96, "electronic_permittivity": 3.83, "refractive_index_at_589_nm": 2.0, "refractive_index_at_589_nm_by_polarisation": {"along a": 1.97, "along b": 2.02, "along c": 2.01}, "birefringence_at_long_wavelengths": 0.044, "birefringence_at_589_nm": 0.052, "abbe_number": 29, "onset_of_direct_absorption_at_1_per_μm_eV": 4.2, "onset_above_band_gap_eV": 0.07, "onset_of_direct_absorption_at_10_per_μm_eV": 4.94, "direct_absorption_at_589_nm_per_μm": 0, "efficiency_of_an_ideal_solar_cell_0.5_μm_thick_by_direct_absorption_percent": 0.0}, "structure": {"cell": {"a": 5.81, "b": 9.91, "c": 3.518}, "sites": [["Ca", "4g", 0.0602, 0.3217, 0], ["Ce", "2b", 0, 0, 0.5], ["O", "4g", 0.2414, 0.0391, 0], ["O", "4h", 0.1549, 0.7969, 0.5]], "relaxed_in": "r²SCAN", "starting_structure": "a calculated one from the Materials Project"}, "ground_state": {"method": "r²SCAN", "program": "dft", "energy_above_hull_meV_per_atom": 39, "magnetic_order": "none"}, "notes_on_the_results": {"notes": ["Every transition is moved up by 1.64 eV, which makes the least direct gap 4.17 eV, as in HSE06. The band gap in HSE06 is 4.13 eV, and without phonons nothing is absorbed between the two.", "The transition across r²SCAN's least direct gap, at Γ, is forbidden or nearly so: its Kane energy 2|p|²/m is under 0.01 eV. The first transition at that point whose mean Kane energy is 1 eV or more lies 2.83 eV higher.", "Some polarisation reaches 1 per μm at 4.19 eV, and at 4.28 eV all of them do, a spread of 0.09 eV. By axis, it is first reached at 4.20 eV along a, 4.19 eV along b and 4.28 eV along c.", "Up to 11 eV, the mean ε₂, smoothed by 0.1 eV, has peaks of 0.75 at 4.4 eV and 3.6 at 5.8 eV.", "Spin–orbit coupling, which is left out, narrows the band gap by 0.08 eV, and may move the onsets by as much."]}, "run_times": {"this_property": ["HSE06 single point with band energies (14 atoms, 48 k-points, bands at 1 k-point): 39 s on 16 vCPUs (AMD EPYC).", "r²SCAN single point with independent-particle optics (14 atoms, 96 k-points, 144 bands, k·p interpolation between the k-points): 52 s on 4 vCPUs (AMD EPYC).", "r²SCAN single point with independent-particle optics (14 atoms, 96 k-points, 1 k-point for the optics, 67 empty bands): 17 s on 4 vCPUs (AMD EPYC).", "Together these used 15 vCPU-minutes."]}}